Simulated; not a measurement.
{"formula": "ZnScInSe3", "space_group": "Cmcm", "property": "effective masses", "method": {"name": "r²SCAN+rVV10 without spin–orbit coupling or phonons, as the bare bands' conductivity masses, averaged over each edge's carriers at 300 K", "program": "The DFT code and BoltzTraP2 26.3.1", "known_error": "In our tests against HSE06 with spin–orbit coupling, r²SCAN's mean masses were 8% off for the electrons of 12 semiconductors and 13% off for the holes of nine, which were mostly too light."}, "notes": ["A carrier's mass is the harmonic mean over directions.", "The distance to the next band is the least at one k-point, among the states within 0.1 eV of the edge.", "Spin–orbit coupling on its heavy atoms can change the masses markedly.", "Coordinates of k are in the reciprocal axes of the conventional cell.", "The remaining notes are on the crystal's structure and ground state.", "The gap in r²SCAN+rVV10 is typically 20 to 30% too narrow, by our tests."], "values": {"electron_mass_mₑ": 1.0, "electron_masses_by_direction_mₑ": {"along a": 0.6, "along b": 1.0, "along c": 3.7}, "electron_density_of_states_mass_mₑ": 4.0, "effective_density_of_conduction_states_at_300_K_per_cm3": 2e+20, "conduction_bottom_at": "zone-boundary point k = (0.5, 0.5, 0.5)", "distance_to_the_next_conduction_band_eV": 0.0, "hole_mass_mₑ": 0.8, "hole_masses_by_direction_mₑ": {"along c": 0.46, "along a": 1.2, "along b": 1.3}, "hole_density_of_states_mass_mₑ": 1.3, "effective_density_of_valence_states_at_300_K_per_cm3": 3.9e+19, "valence_top_at": "zone-boundary point k = (0, 1, 0)", "distance_to_the_next_valence_band_eV": 0.56}, "structure": {"cell": {"a": 3.919, "b": 14.25, "c": 10.356}, "sites": [["Zn", "4c", 0, 0.4607, 0.25], ["Sc", "4a", 0, 0, 0], ["In", "4c", 0, 0.7494, 0.25], ["Se", "4c", 0, 0.0669, 0.25], ["Se", "8f", 0, 0.3718, 0.0517]], "relaxed_in": "r²SCAN+rVV10", "starting_structure": "a calculated one from the Open Quantum Materials Database"}, "ground_state": {"method": "r²SCAN+rVV10", "program": "dft", "energy_above_hull_meV_per_atom": 64, "magnetic_order": "none"}, "notes_on_the_results": {"notes": ["Two bands meet at the conduction bottom."]}, "run_times": {"this_property": ["r²SCAN+rVV10 single point with band energies, 6 runs (12 atoms, 48 k-points): from 9 s (bands at 48 k-points) to 31 s (bands at 320 k-points) on 16 vCPUs (AMD EPYC), summing to 1.9 min.", "r²SCAN+rVV10 single point with band energies (12 atoms, 48 k-points, bands at 2 k-points): 12 s on 4 vCPUs (AMD EPYC).", "BoltzTraP2, band interpolation and Boltzmann transport (12 atoms, 6 bands, 782 irreducible k-points): 16 s on 4 vCPUs (AMD EPYC).", "Together these used 33 vCPU-minutes."]}}